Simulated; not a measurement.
{"formula": "NaMn(SCN)3·3H2O", "space_group": "P-3", "property": "orbital make-up of the electronic states", "method": {"name": "r²SCAN+rVV10, with Löwdin's projections of the states", "program": "our DFT code", "known_error": "In our tests on 61 crystals, our DFT code and VASP agreed within 0.05 eV on a centre and 1 point on a share nine times in ten, but another choice of orbitals often changes a share by 10 to 60% of itself, and typically moves a centre by 0.1 eV, or by 0.3 for an early metal's d and 0.7 for a metal's p."}, "notes": ["Our DFT code projects the states on free atoms' orbitals, made orthogonal by Löwdin's method, and our own script averages over energy, so counts and shares are approximate.", "A shell's centre is the mean energy of the middle 80% of its filled states, over all its element's atoms, and its marks are the means around their 10% and 90% points. Its count includes its share of the bonds, so a formally empty shell has one too.", "What a shell has below the lowest energy that is counted, as in the 2s bands of N, O and F, is left out, so its count can be short.", "Energies are from the valence-band top, and states are counted down to −12 eV. A shell may have gaps between its marks, so its centre is a mean and needn't be a level. Weight in a distant band can pull a mark far out, and the centre too.", "The shares of the highest filled and the lowest empty state are means over any states that are degenerate with them. Those within 0.3 eV can differ, since a flatter band nearby can outweigh that state.", "The rest of the states lies in shells that aren't named, such as most elements' outer s, or in no orbital, as between the atoms. Most metals' empty p shells aren't projected on, so their neighbours' counts and shares take in part of that weight.", "The remaining notes are on the crystal's structure and ground state.", "Without a U, the gap in r²SCAN+rVV10 of a compound with moments on an open d shell can be several times too narrow.", "r²SCAN+rVV10 can choose the wrong magnetic order, or give one to a crystal that really has none."], "structure": {"cell": {"a": 9.952, "c": 6.155}, "sites": [["Na", "1a", 0, 0, 0], ["Na", "1b", 0, 0, 0.5], ["Mn", "2d", "1/3", "2/3", 0.0311], ["C", "6g", 0.0248, 0.4166, 0.782], ["O", "6g", 0.0214, 0.8306, 0.7582], ["N", "6g", 0.147, 0.4835, 0.8665], ["H", "6g", 0.0718, 0.2706, 0.2579], ["H", "6g", 0.1064, 0.8099, 0.7719], ["S", "6g", 0.1432, 0.678, 0.3369]], "relaxed_in": "r²SCAN+rVV10", "starting_structure": "a measured one from the Crystallography Open Database"}, "values": {"filled_shells": {"Mn 3d": {"electrons_per_atom": 5.2, "centre_eV": -1.94, "lower_mark_eV": -4.9, "upper_mark_eV": -0.1}, "C 2p": {"electrons_per_atom": 2.1, "centre_eV": -4.78, "lower_mark_eV": -5.9, "upper_mark_eV": -3.8}, "O 2p": {"electrons_per_atom": 5.0, "centre_eV": -5.24, "lower_mark_eV": -8.8, "upper_mark_eV": -2.9}, "N 2p": {"electrons_per_atom": 3.8, "centre_eV": -4.34, "lower_mark_eV": -6.9, "upper_mark_eV": -1.2}, "H 1s": {"electrons_per_atom": 0.4, "centre_eV": -8.31, "lower_mark_eV": -8.9, "upper_mark_eV": -5.2}, "S 3p": {"electrons_per_atom": 4.3, "centre_eV": -2.85, "lower_mark_eV": -6.7, "upper_mark_eV": -0.8}}, "shares_within_0.3_eV_of_the_valence_band_top_percent": {"Mn 3d": 45, "S 3p": 31, "N 2p": 15, "C 2p": 2, "O 2p": 1, "the rest": 6}, "shares_within_0.3_eV_of_the_conduction_band_bottom_percent": {"Mn 3d": 61, "C 2p": 19, "S 3p": 6, "N 2p": 6, "H 1s": 1, "the rest": 7}, "shares_of_the_highest_filled_state_percent": {"Mn 3d": 44, "S 3p": 33, "N 2p": 15, "C 2p": 2, "the rest": 6}, "shares_of_the_lowest_empty_state_percent": {"Mn 3d": 53, "C 2p": 21, "N 2p": 8, "S 3p": 6, "the rest": 11}}, "ground_state": {"method": "r²SCAN+rVV10", "program": "our DFT code", "energy_above_hull_meV_per_atom": 151, "magnetic_order": "antiferromagnetic"}, "notes_on_the_results": {"notes": ["The remaining notes are on the crystal's structure and ground state.", "Its volume ends 6% smaller than in the measured structure from which it began. The calculation leaves out thermal and zero-point expansion."]}, "run_times": {"this_property": ["Our DFT code, r²SCAN+rVV10 single point with density of states (40 atoms, 36 k-points, 441-point k-mesh for the density of states, spin-polarised): 4.3 min on 16 vCPUs (AMD EPYC)."]}}